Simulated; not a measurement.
{"formula": "ScPSe2S2", "space_group": "P-1", "property": "Seebeck coefficient against doping and temperature", "of": {"carriers": "holes"}, "method": {"name": "Boltzmann equation at a constant relaxation time, on HSE06's bands with spin–orbit coupling, as our own script fitted them to its levels and r²SCAN's", "program": "The DFT code and BoltzTraP2 26.3.1", "known_error": "In our only tests with gaps over 1 eV in r²SCAN, on three oxides and TiCoSb, whose gaps reach 2.2 eV, it fell short of all 14 measured coefficients, typically by a third."}, "notes": ["BoltzTraP2 interpolated the bands from 544 k-points that symmetry leaves distinct, and misses further points near the edges by about 1 meV.", "Each mass is that of one parabolic band with as many holes and the same conductivity or Seebeck coefficient.", "The values without an axis are for grains of all orientations side by side. In so low a symmetry the axes are the conductivity's principal ones, which are found anew at each doping and temperature.", "While one sign of carrier conducts, the coefficient depends on how the relaxation time changes with energy, and not on its length. The second set of values has scattering in proportion to the density of states, which in doped crystals missed measurements by more, nearly always falling short, and sometimes had the wrong sign.", "Doping only moves the Fermi level in the static crystal's bands, which is crude at 10²¹ per cm³. Phonon drag and polarons are left out, and whether the crystal can be so doped or so heated isn't calculated.", "The remaining notes are on the crystal's structure and ground state.", "The gap in r²SCAN+rVV10 is typically 20 to 30% too narrow, by our tests."], "caution": "Some of these results are doubtful; see the notes after them.", "structure": {"cell": {"a": 6.4, "b": 6.719, "c": 6.862, "alpha": 83.04, "beta": 89.08, "gamma": 79.59}, "sites": [["Sc", "2i", 0.2113, 0.187, 0.0672], ["P", "2i", 0.317, 0.7793, 0.81], ["Se", "2i", 0.0702, 0.0563, 0.736], ["Se", "2i", 0.1186, 0.5475, 0.7796], ["S", "2i", 0.4111, 0.7853, 0.0946], ["S", "2i", 0.422, 0.2499, 0.3587]], "relaxed_in": "r²SCAN+rVV10", "starting_structure": "a calculated one from the Open Quantum Materials Database"}, "values": {"net_doping_per_cm3": [1e+18, 1e+19, 1e+20, 1e+21], "seebeck_coefficient_microvolt_per_K": {"300 K": [623, 426, 234, 83], "600 K": [721, 522, 326, 148], "900 K": [774, 576, 378, 189]}, "seebeck_coefficient_with_scattering_by_density_of_states_microvolt_per_K": {"300 K": [549, 352, 170, 33], "600 K": [654, 456, 261, 89], "900 K": [714, 516, 319, 136]}, "seebeck_coefficient_by_axis_microvolt_per_K": {"best conducting": {"300 K": [618, 420, 229, 78], "600 K": [714, 516, 320, 142], "900 K": [767, 568, 371, 182]}, "second": {"300 K": [670, 472, 281, 108], "600 K": [756, 558, 360, 168], "900 K": [797, 599, 401, 206]}, "third": {"300 K": [645, 446, 248, 94], "600 K": [744, 546, 351, 180], "900 K": [812, 614, 417, 230]}}, "conductivity_over_relaxation_time_1e18_per_ohm_m_s": {"300 K": [0.027, 0.27, 2.5, 18], "600 K": [0.019, 0.19, 1.8, 15], "900 K": [0.015, 0.15, 1.4, 13]}, "conductivity_over_relaxation_time_by_axis_1e18_per_ohm_m_s": {"best conducting": {"300 K": [0.07, 0.69, 6.5, 44], "600 K": [0.047, 0.46, 4.5, 36], "900 K": [0.035, 0.35, 3.4, 30]}, "second": {"300 K": [0.0066, 0.066, 0.68, 7.4], "600 K": [0.0066, 0.066, 0.66, 6.4], "900 K": [0.0059, 0.059, 0.59, 5.6]}, "third": {"300 K": [0.0038, 0.038, 0.37, 2.9], "600 K": [0.0031, 0.031, 0.3, 2.7], "900 K": [0.0028, 0.028, 0.28, 2.6]}}, "fermi_level_below_the_valence_band_top_eV": {"300 K": [-0.12, -0.06, 0.0, 0.1], "600 K": [-0.31, -0.2, -0.07, 0.07], "900 K": [-0.53, -0.35, -0.17, 0.03]}, "conductivity_mass_in_electron_masses": {"300 K": [1.1, 1.1, 1.1, 1.6], "600 K": [1.5, 1.5, 1.5, 1.9], "900 K": [1.9, 1.9, 2.0, 2.2]}, "seebeck_mass_in_electron_masses": {"300 K": [2.7, 2.7, 2.8, 2.9], "600 K": [2.9, 2.9, 2.9, 3.0], "900 K": [2.9, 2.9, 2.9, 2.9]}, "highest_power_factor_over_relaxation_time_1e10_W_per_m_K2_s": {"300 K": 16, "600 K": 34, "900 K": 46}, "doping_at_that_power_factor_per_cm3": {"300 K": 3e+20, "600 K": 8e+20, "900 K": 1e+21}, "seebeck_coefficient_at_that_power_factor_microvolt_per_K": {"300 K": 159, "600 K": 164, "900 K": 189}, "gap_of_these_bands_eV": 2.21}, "ground_state": {"method": "r²SCAN+rVV10", "program": "dft", "energy_above_hull_meV_per_atom": 10, "magnetic_order": "none"}, "notes_on_the_results": {"notes": ["The bands are r²SCAN's, corrected by a fit to HSE06's own levels at 40 k-points. Near the edges the fit misses a point that is left out of it by about 3 meV, on average.", "The bands have a gap of 2.21 eV, against a gap of 1.62 eV in r²SCAN with spin–orbit coupling.", "Within 0.3 eV of their top, the valence bands have maxima at Γ (one valley), at a point near k = (−0.27, 0.02, 0.15) (2 valleys, 0.12 eV lower), at the zone-boundary point k = (0, 0, 0.5) (one valley, 0.24 eV lower) and at the zone-boundary point k = (0.5, 0, 0) (one valley, 0.26 eV lower). Here k is in the reciprocal axes of the conventional cell. Valleys with a barrier of under 15 meV between them count as one.", "The highest power factor is sought among the dopings of 10¹⁷ to 10²¹ per cm³ that give the coefficient the carriers' own sign, and leave the Fermi level within 0.5 eV of the gap. At 900 K it is still rising at one of those limits.", "The remaining notes are on the crystal's structure and ground state.", "Another structure of this formula, one from OQMD in space group P-1 too but with its atoms arranged differently, lies 6 meV per atom below the crystal."]}, "run_times": {"this_property": ["r²SCAN single point (12 atoms, 36 k-points): 10 s on 4 vCPUs (AMD EPYC).", "r²SCAN single point (12 atoms, 144 k-points): 10 s on 16 vCPUs (AMD EPYC).", "r²SCAN single point with band energies (12 atoms, 36 k-points, bands at 100 k-points): 14 s on 16 vCPUs (AMD EPYC).", "r²SCAN single point with band energies, 2 runs (12 atoms, 36 k-points): 13 s (bands at 15 k-points) and 16 s (bands at 24 k-points) on 4 vCPUs (AMD EPYC).", "r²SCAN+SOC single point with band energies, 9 runs (12 atoms, 36 k-points): from 15 s (bands at 10 k-points) to 65 s (bands at 82 k-points) on 16 vCPUs, summing to 6.0 min.", "Gaussian-process model of a hybrid's correction to the bands, 3 runs: 4 s each on 4 vCPUs (Intel Xeon), summing to 12 s.", "HSE06+SOC single point with band energies, 2 runs (12 atoms, 16 k-points, light settings): 2.5 min (bands at 12 k-points) and 2.8 min (bands at 18 k-points) on 16 vCPUs (Intel Xeon).", "BoltzTraP2, band interpolation and Boltzmann transport (12 atoms, 10 bands, 544 irreducible k-points): 7 s on 4 vCPUs (Intel Xeon).", "BoltzTraP2, band interpolation and search for valleys (12 atoms, 10 bands, 544 irreducible k-points): 5 s on 4 vCPUs (Intel Xeon).", "Together these used 3.2 vCPU-hours."]}}